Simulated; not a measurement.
{"formula": "Pu2O2Cl", "space_group": "P-3m1", "property": "relaxed structure and formation energy", "method": {"name": "r²SCAN", "program": "dft", "known_error": "On compounds of Pa to Cm in our tests, with or without rVV10, it missed over 50 measured formation enthalpies by 0.07 to 0.08 eV per atom and 147 volumes by 2.2% on average."}, "notes": ["A learned potential took the relaxation's first steps, and DFT finished it. No distortion of lower symmetry was looked for, except any that an order of spins or orbitals brings, so the crystal may be unstable against one.", "The values with spin–orbit coupling rest on a further run, with no atom moved and the spins started along c. All the others leave it out. With Pa to Cm we haven't tested the coupling's effect on the formation energy against measurement, and it can differ much between functionals and between programs.", "The hull is built from a list of measured and predicted phases of these elements, in the same method. Most of those were relaxed by a learned potential and then loosely by DFT, which in a few left the potential's cell as it was.", "In our tests the cohesive energies of Th to Cm missed by up to 1 eV per atom.", "The density takes Pu's mass number as 244.", "The states at the Fermi level are averaged over about 0.1 eV.", "The formation energy is relative to distorted δ-Pu (not its usual form, antiferromagnetic in r²SCAN, unlike the real metal), O₂ molecules and Cl₂ molecules.", "Our list of phases has no other structure of this formula, so none was compared.", "A partly filled 5f shell has several states in r²SCAN, and a calculation can end in one that is up to 0.1 eV per atom above the lowest, with another gap and another ranking of the magnetic orders. In our tests, r²SCAN's volumes for metals with moments on plutonium ran from 6% too small to 10% too large.", "The moments on plutonium are the spins alone, without the orbital moment, which opposes the spin and is usually as large or larger. The real moments on plutonium, and their order, may be quite different, and in many such metals they vanish. With five 5f electrons plutonium's real moment is about 1 μB at most, and with six it is zero, so a larger spin here doesn't mean a larger real moment.", "Plutonium has no stable isotope, so this crystal is radioactive.", "DFT can miss strong correlation in the 5f bands of plutonium, so the real states at the Fermi level may be quite different.", "Without a U, r²SCAN can turn an insulating oxide or halide with moments into a metal.", "r²SCAN can give a metal moments that are too large, or that the real one lacks, and can choose the wrong order."], "caution": "Some of these results are doubtful; see the notes after them.", "values": {"formation_energy_eV_per_atom": -3.047, "energy_above_hull_meV_per_atom": 0, "cohesive_energy_eV_per_atom": 5.74, "band_gap_eV": 0.0, "states_at_fermi_level_per_eV_per_atom": 0.55, "unenhanced_sommerfeld_coefficient_mJ_per_K2_per_mol_of_atoms": 1.3, "density_g_per_cm3": 9.67, "volume_Å3_per_atom": 19.09, "magnetic_order": "antiferromagnetic", "kind_of_order_is_decided_in_this_method": true, "net_moment_μB_per_formula_unit": 0.0, "formation_energy_with_spin_orbit_eV_per_atom": -2.966, "band_gap_with_spin_orbit_eV": 0.0, "states_at_fermi_level_with_spin_orbit_per_eV_per_atom": 0.9, "dimensions_of_bonding": 3, "is_polar": false, "nearest_neighbours_Å": {"Pu–O": 2.32, "Pu–Cl": 3.14}, "neighbours": {"Pu": "4 O (3 at 2.32 and 1 at 2.35 Å) and 3 Cl at 3.14 Å", "O": "4 Pu (3 at 2.32 and 1 at 2.35 Å)", "Cl": "6 Pu at 3.14 Å"}, "shortest_distances_of_other_pairs_Å": {"Pu–Pu": 3.57}, "lowest_mixture_of_other_formulas": [{"formula": "PuOCl", "space_group": "P4/nmm", "share_of_atoms": 0.6, "formation_energy_eV_per_atom": -3.132, "structure_is_from": "the Materials Project"}, {"formula": "PuO", "space_group": "R-3m", "share_of_atoms": 0.4, "formation_energy_eV_per_atom": -2.91, "structure_is_from": "the Materials Project"}], "energy_above_that_mixture_meV_per_atom": -4}, "structure": {"cell": {"a": 3.953, "c": 7.052}, "sites": [["Pu", "2d", "1/3", "2/3", 0.3051], ["O", "2d", "1/3", "2/3", 0.6377], ["Cl", "1a", 0, 0, 0]], "relaxed_in": "r²SCAN", "before_relaxation": {"source": "a calculated one from the Open Quantum Materials Database", "space_group": "P-3m1", "cell": {"a": 3.989, "c": 7.129}, "sites": [["Pu", "2d", "1/3", "2/3", 0.3007], ["O", "2d", "1/3", "2/3", 0.6325], ["Cl", "1a", 0, 0, 0]]}}, "notes_on_the_results": {"notes": ["Through its 4 O and 3 Cl, Pu shares edges with 12 Pu, and corners with 3 Pu.", "The relaxed crystal is itself among the listed phases, one from OQMD.", "Spin–orbit coupling's change in the states at the Fermi level is so large that it may come from a sharp peak in the density of states, and is then unreliable."]}, "run_times": {"relaxation_and_ground_state": ["The learned potential PET-OMat, first guess at the structure, which DFT may not use (5 atoms): 12 s on 4 vCPUs (AMD EPYC).", "r²SCAN single point, 11 runs (spin-polarised): from 22 s to 3.3 min (both of those: 10 atoms, 128 k-points, light settings) on 4 vCPUs, summing to 15 min.", "r²SCAN single point, 4 runs (spin-polarised): from 18 s (10 atoms, 676 k-points) to 94 s (10 atoms, 128 k-points, light settings) on 16 vCPUs, summing to 3.0 min.", "r²SCAN relaxation, 3 runs (spin-polarised): from 37 s (10 atoms, 225 k-points, 7 steps) to 61 s (10 atoms, 676 k-points, 5 steps) on 16 vCPUs, summing to 2.4 min.", "r²SCAN single point with band energies (10 atoms, 676 k-points, bands at 178 k-points, spin-polarised): 48 s on 16 vCPUs (Intel Xeon).", "r²SCAN single point with density of states (10 atoms, 144 k-points, 1,152-point k-mesh for the density of states, spin-polarised): 9 s on 16 vCPUs (AMD EPYC).", "r²SCAN+SOC single point with density of states (10 atoms, 144 k-points, 1,152-point k-mesh for the density of states): 85 s on 16 vCPUs (AMD EPYC).", "Together these used 3.0 vCPU-hours."]}}